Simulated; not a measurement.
{"formula": "Sr2CaTi3O9", "space_group": "P4/mmm", "property": "refractive index and optical absorption", "method": {"name": "r²SCAN by independent particles, moved to HSE06's gap, without excitons, local fields, phonons or spin–orbit coupling", "program": "dft", "known_error": "In our tests on 54 crystals with direct gaps over 1.2 eV, it missed the refractive index measured below the gap by 3% on average, while Abbe numbers were about a quarter too high, and absorption near the edge was often only half the measured."}, "notes": ["The onsets share the error of HSE06's gap. In our tests on 25 oxides of early transition metals to which it gave 2 to 4 eV, HSE06 missed the measured gap, mostly an edge of absorption, by 0.4 eV on average, and was usually too wide.", "The remaining notes are on the crystal's structure and ground state.", "The gap in r²SCAN is typically 20 to 30% too narrow, by our tests."], "values": {"refractive_index_at_long_wavelengths": 2.22, "electronic_permittivity": 4.94, "refractive_index_at_589_nm": 2.31, "birefringence_at_long_wavelengths": 0.002, "birefringence_at_589_nm": 0.002, "abbe_number": 19, "onset_of_direct_absorption_at_1_per_μm_eV": 3.79, "onset_above_band_gap_eV": 0.44, "onset_of_direct_absorption_at_10_per_μm_eV": 4.11, "direct_absorption_at_589_nm_per_μm": 0, "efficiency_of_an_ideal_solar_cell_0.5_μm_thick_by_direct_absorption_percent": 0.2}, "structure": {"cell": {"a": 3.889, "c": 11.664}, "sites": [["Sr", "2g", 0, 0, 0.3318], ["Ca", "1a", 0, 0, 0], ["Ti", "1d", 0.5, 0.5, 0.5], ["Ti", "2h", 0.5, 0.5, 0.1638], ["O", "1c", 0.5, 0.5, 0], ["O", "2e", 0, 0.5, 0.5], ["O", "2h", 0.5, 0.5, 0.3321], ["O", "4i", 0, 0.5, 0.1622]], "relaxed_in": "r²SCAN", "starting_structure": "a calculated one from the Materials Project"}, "ground_state": {"method": "r²SCAN", "program": "dft", "energy_above_hull_meV_per_atom": 23, "magnetic_order": "none"}, "notes_on_the_results": {"notes": ["Every transition is moved up by 1.09 eV, which makes the least direct gap 3.78 eV, as in HSE06. The band gap in HSE06 is 3.35 eV, and without phonons nothing is absorbed between the two.", "The transition across r²SCAN's least direct gap, at Γ, is allowed: its Kane energy 2|p|²/m is 1.01 eV, as a mean over polarisations. Several states lie at each end, and the Kane energy is summed over those at one end.", "Up to 11 eV, the mean ε₂, smoothed by 0.1 eV, has peaks of 8.8 at 5.9 eV and 5.0 at 9.0 eV.", "The remaining notes are on the crystal's structure and ground state.", "Another structure of this formula, one from the Materials Project in space group Pm, lies 11 meV per atom below the crystal."]}, "run_times": {"this_property": ["HSE06 single point with band energies (15 atoms, 50 k-points, bands at 4 k-points): 15 s on 16 vCPUs (AMD EPYC).", "r²SCAN single point with independent-particle optics (15 atoms, 100 k-points, 50-point k-mesh for the optics, 131 bands, k·p interpolation between the k-points): 47 s on 4 vCPUs (AMD EPYC).", "r²SCAN single point with independent-particle optics (15 atoms, 100 k-points, 1 k-point for the optics, 53 empty bands): 13 s on 4 vCPUs (AMD EPYC).", "Together these used 8.0 vCPU-minutes."]}}